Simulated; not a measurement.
{"formula": "BaAg2BiF8", "space_group": "Pmn2_1", "property": "relaxed structure and formation energy", "method": {"name": "r²SCAN", "program": "dft", "known_error": "On oxides and halides in our tests, it missed measured formation enthalpies by 0.07 eV per atom and volumes by 1% on average. Its competing phases and elements may have used any of our builds. Put on one zero, their energies agreed within 0.13 meV per atom in nine of ten, but about one magnetic run in fifty ended in another state."}, "notes": ["A learned potential took the relaxation's first steps, and DFT finished it. No distortion of lower symmetry was looked for, except any that an order of spins or orbitals brings, so the crystal may be unstable against one.", "The values with spin–orbit coupling rest on a further run, with no atom moved and the spins started along c. All the others leave it out. In our tests on four compounds of Pb, formation energies lay 0.12 eV per atom below measured enthalpies on average without the coupling, and 0.03 below with it.", "The hull is built from a list of measured and predicted phases of these elements, in the same method. Most of those were relaxed by a learned potential and then loosely by DFT, which in a few left the potential's cell as it was.", "In our tests the cohesive energies of 22 transition metals missed by 0.4 eV per atom on average, and a compound carries its elements' errors in proportion.", "Without spin–orbit coupling, which lowers free atoms of Tl, Pb, Bi and Po, the cohesive energy is too high.", "The states at the Fermi level are averaged over about 0.1 eV.", "A label such as Ag1 counts that element's sites, in the structure's order.", "The formation energy is relative to fcc Ag, bcc Ba, rhombohedral Bi and F₂ molecules.", "Our list of phases has no other structure of this formula, so none was compared.", "Without a U, r²SCAN can turn an insulating oxide or halide with moments into a metal.", "r²SCAN can give a metal moments that are too large, or that the real one lacks, and can choose the wrong order."], "values": {"formation_energy_eV_per_atom": -2.413, "energy_above_hull_meV_per_atom": 56, "cohesive_energy_eV_per_atom": 3.84, "band_gap_eV": 0.0, "states_at_fermi_level_per_eV_per_atom": 0.59, "unenhanced_sommerfeld_coefficient_mJ_per_K2_per_mol_of_atoms": 1.39, "density_g_per_cm3": 6.13, "volume_Å3_per_atom": 16.13, "magnetic_order": "ferromagnetic", "kind_of_order_is_decided_in_this_method": true, "net_moment_μB_per_formula_unit": 1.0, "formation_energy_with_spin_orbit_eV_per_atom": -2.363, "band_gap_with_spin_orbit_eV": 0.0, "states_at_fermi_level_with_spin_orbit_per_eV_per_atom": 0.59, "dimensions_of_bonding": 3, "is_polar": true, "nearest_neighbours_Å": {"Ag–F": 2.21, "Bi–F": 2.36, "Ba–F": 2.61}, "neighbours": {"Ag1": "8 F (4 at 2.26 to 2.29 and 4 at 2.86 to 2.88 Å) [distorted AgF₈ cube]", "Ag2": "8 F (4 at 2.21 to 2.22 and 4 at 2.76 to 2.88 Å) [distorted AgF₈ cube]", "Ba": "8 F at 2.61 to 2.66 Å [BaF₈ cube]", "Bi": "8 F at 2.36 to 2.41 Å [BiF₈ cube]", "F1, F2, F3 and F4": "2 Ag (1 at 2.21 to 2.29 and 1 at 2.76 to 2.88 Å), 1 Bi at 2.36 to 2.41 Å and 1 Ba at 2.61 to 2.66 Å"}, "shortest_distances_of_other_pairs_Å": {"Ag–Ba": 3.8, "Ag–Bi": 3.8}, "lowest_mixture_of_other_formulas": [{"formula": "Ba4Bi3F17", "space_group": "P1", "share_of_atoms": 0.5, "formation_energy_eV_per_atom": -3.446, "structure_is_from": "the Materials Project"}, {"formula": "Ag3F4", "space_group": "I-42d", "share_of_atoms": 0.273, "formation_energy_eV_per_atom": -1.241, "structure_is_by_analogy": true}, {"formula": "AgF2", "space_group": "Pbca", "share_of_atoms": 0.133, "formation_energy_eV_per_atom": -1.328, "structure_is_from": "the Materials Project"}, {"formula": "AgBi4F13", "space_group": "I-4", "share_of_atoms": 0.094, "formation_energy_eV_per_atom": -2.462, "structure_is_by_analogy": true}], "energy_above_that_mixture_meV_per_atom": 56}, "structure": {"cell": {"a": 5.746, "b": 5.702, "c": 11.814}, "sites": [["Ag", "2a", 0, 0.2112, 0], ["Ag", "2a", 0, 0.7173, 0.2523], ["Ba", "2a", 0, 0.2937, 0.5006], ["Bi", "2a", 0, 0.7914, 0.7497], ["F", "4b", 0.2319, 0.9882, 0.8848], ["F", "4b", 0.2403, 0.5029, 0.8418], ["F", "4b", 0.2415, 0.6053, 0.6138], ["F", "4b", 0.2422, 0.0715, 0.6586]], "relaxed_in": "r²SCAN", "before_relaxation": {"source": "a calculated one from the Alexandria database", "space_group": "I-4m2", "cell": {"a": 5.772, "c": 11.773}, "sites": [["Ag", "2a", 0, 0, 0], ["Ag", "2c", 0, 0.5, 0.25], ["Ba", "2b", 0, 0, 0.5], ["Bi", "2d", 0, 0.5, 0.75], ["F", "16j", 0.2322, 0.2476, 0.8657]]}}, "notes_on_the_results": {"notes": ["The crystal's relaxation began in space group I-4m2 with 12 atoms in the primitive cell, and didn't keep that symmetry.", "Through its 8 F, each Ag shares edges with 4 Ag, 4 Ba and 4 Bi. Through its 8 F, Ba shares edges with 8 Ag and 4 Bi. Through its 8 F, Bi shares edges with 8 Ag and 4 Ba.", "Its Fermi level lies about 0.2 eV above a gap of about 0.3 eV, with 2 electrons between them for every 24 atoms, and about 0.1 eV below a gap of about 3.6 eV, with 2 holes between them for every 24 atoms."]}, "run_times": {"relaxation_and_ground_state": ["The learned potential PET-MAD, first guess at the structure, which DFT may not use (12 atoms): 12 s on 4 vCPUs (Intel Xeon).", "r²SCAN single point, 8 runs (12 atoms): from 10 s (147 k-points, light settings) to 27 s (5×5×5 k-mesh, spin-polarised, light settings) on 4 vCPUs (AMD EPYC), summing to 2.7 min.", "r²SCAN single point, 11 runs (spin-polarised): from 10 s (24 atoms, 64 k-points, light settings) to 95 s (48 atoms, 108 k-points) on 16 vCPUs (AMD EPYC), summing to 6.7 min.", "r²SCAN relaxation, 6 runs (spin-polarised): from 19 s (12 atoms, 200 k-points, 6 steps) to 4.2 min (24 atoms, 128 k-points, 18 steps) on 16 vCPUs (AMD EPYC), summing to 14 min.", "r²SCAN single point, 2 runs (12 atoms, 5×5×5 k-mesh, spin-polarised, light settings): 54 to 57 s each on 4 vCPUs (AMD EPYC).", "r²SCAN single point with band energies, 2 runs (24 atoms, 216 k-points, spin-polarised): 56 s (bands at 11 k-points) and 1.7 min (bands at 107 k-points) on 16 vCPUs (AMD EPYC).", "r²SCAN single point with density of states (24 atoms, 75 k-points, 600-point k-mesh for the density of states, spin-polarised): 95 s on 16 vCPUs (AMD EPYC).", "r²SCAN+SOC single point with density of states (24 atoms, 75 k-points, 600-point k-mesh for the density of states): 3.2 min on 16 vCPUs (AMD EPYC).", "Together these used 7.7 vCPU-hours."]}}